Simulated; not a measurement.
{"formula": "C13H15NO2", "space_group": "P-1", "property": "spin–orbit splittings at the band edges", "method": {"name": "r²SCAN with spin–orbit coupling", "program": "dft", "known_error": "In our tests on 11 semiconductors with no atom heavier than tellurium, r²SCAN's split-off energies were typically 5% under the measured ones (in Carrier and Wei, arXiv:cond-mat/0403409), while its gaps are usually too narrow, and its spin splittings have had only one test against measurement (Sakano et al., arXiv:1205.3005)."}, "notes": ["The bands, and so the gap, were made self-consistent with spin–orbit coupling, with no atom moved.", "The crystal has an inversion, which with time reversal keeps every level twofold, so no band's spins are split.", "Coordinates of k are in the reciprocal axes of the conventional cell.", "The remaining notes are on the crystal's structure and ground state.", "In a crystal of molecules, the gap in r²SCAN+rVV10 was typically 35 to 45% narrower than by G₀W₀ in our tests."], "values": {"r²SCAN_gap_without_the_coupling_eV": 3.21, "r²SCAN_gap_with_the_coupling_eV": 3.21, "valence_top_at": "near k = (0.29, 0.58, 0.25)", "conduction_bottom_at": "zone-boundary point k = (0.5, 0.5, 0.5)", "valence_spin_splitting_meV": 0, "valence_spin_splitting_coefficient_α_eV_Å": 0, "conduction_spin_splitting_meV": 0, "conduction_spin_splitting_coefficient_α_eV_Å": 0}, "structure": {"cell": {"a": 6.451, "b": 8.774, "c": 9.838, "alpha": 72.44, "beta": 86.11, "gamma": 82.56}, "sites": [["C", "2i", -0.0033, 0.1431, 0.1639], ["C", "2i", 0.083, 0.7219, 0.1511], ["C", "2i", 0.053, 0.038, 0.2955], ["C", "2i", 0.0887, 0.4484, 0.328], ["C", "2i", 0.082, 0.3024, 0.9141], ["C", "2i", 0.1445, 0.5389, 0.6957], ["C", "2i", 0.1662, 0.6132, 0.2891], ["C", "2i", 0.1465, 0.1904, 0.0542], ["C", "2i", 0.1974, 0.44, 0.8448], ["C", "2i", 0.262, 0.9759, 0.3206], ["C", "2i", 0.3543, 0.1261, 0.0813], ["C", "2i", 0.4136, 0.0191, 0.2124], ["C", "2i", 0.4883, 0.1987, 0.5199], ["H", "2i", 0.0628, 0.995, 0.6189], ["H", "2i", 0.122, 0.6713, 0.3731], ["H", "2i", 0.1207, 0.3809, 0.4391], ["H", "2i", 0.1654, 0.8066, 0.8535], ["H", "2i", 0.1588, 0.8297, 0.1014], ["H", "2i", 0.1727, 0.3787, 0.2619], ["H", "2i", 0.1941, 0.6579, 0.674], ["H", "2i", 0.2344, 0.4823, 0.6211], ["H", "2i", 0.3376, 0.6012, 0.2824], ["H", "2i", 0.3798, 0.1086, 0.5341], ["H", "2i", 0.4235, 0.0287, 0.7718], ["H", "2i", 0.4397, 0.272, 0.5915], ["H", "2i", 0.4735, 0.159, -0.0019], ["H", "2i", 0.4563, 0.3992, 0.0849], ["H", "2i", 0.4886, 0.2741, 0.4096], ["O", "2i", 0.3028, 0.875, 0.4536], ["O", "2i", 0.4449, 0.5998, 0.842], ["N", "2i", 0.3406, 0.4689, 0.9159]], "relaxed_in": "r²SCAN+rVV10", "starting_structure": "a measured one from the Crystallography Open Database"}, "ground_state": {"method": "r²SCAN+rVV10", "program": "dft", "energy_above_hull_meV_per_atom": 225, "magnetic_order": "none"}, "notes_on_the_results": {"notes": ["Without the coupling, neither edge is a threefold level that lies clear of the other bands, so no split-off energy is given.", "The remaining notes are on the crystal's structure and ground state.", "Its volume ends 8% smaller than in the measured structure from which it began. The calculation leaves out thermal and zero-point expansion."]}, "run_times": {"this_property": ["r²SCAN single point, 2 runs (62 atoms): 8 s (24 k-points) and 13 s (80 k-points) on 16 vCPUs.", "r²SCAN single point with band energies, 3 runs (62 atoms, 24 k-points): from 15 s (bands at 85 k-points) to 19 s (bands at 45 k-points) on 16 vCPUs, summing to 50 s.", "r²SCAN+SOC single point with band energies (62 atoms, 24 k-points, with a search for the band edges over many further k-points): 31 s on 16 vCPUs (Intel Xeon).", "Together these used 27 vCPU-minutes."]}}